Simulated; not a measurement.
{"formula": "K6MnSe4", "space_group": "P6_3mc", "property": "spontaneous polarisation and its reversal", "method": {"name": "r²SCAN+rVV10, by the Berry phase along a path from a relaxed non-polar structure, at 0 K", "program": "The DFT code, with our own scripts for that structure, the path, the branch and the barrier", "known_error": "In our tests on 22 ferroelectric phases, the polarisation at 0 K was typically 28% from the one measured at finite temperature and usually too high, by half or more in all five with barriers under 5 meV per atom. At worst it was 6.6 times the measured one in SrBi₂Ta₂O₉ and 3.5 times in Sn₂P₂S₆, or 1.9 and 2.3 times other published values, which we took up only after seeing those misses. No measurement tests the barrier or the field."}, "notes": ["The polarisation by this route is the change from the reference, a non-polar structure halfway to the reversed crystal, on the one branch that the Berry phase follows over 7 points of a path from there to the crystal, which are interpolated and not relaxed. It is the charge that this route carries, and one that moves other atoms, or turns whole molecules, can give another size or the opposite sign.", "The reference was relaxed with its symmetry held, and is given with its own axes, origin and order of sites.", "The shifts of the crystal's sites run from the reference to the crystal, and are measured from the mean of the Se atoms.", "The reference is the top of the path. Another route could be easier.", "Of six far references that were found, DFT was given only the two that a learned potential, PET-OMat, chose after relaxing each itself. No value here is the potential's.", "References were sought only in the crystal's primitive cell. An antipolar order that needs a larger cell wasn't tried, and could lie far lower, even below the crystal.", "The remaining notes are on the crystal's structure and ground state.", "Without a U, the gap in r²SCAN+rVV10 of a compound with moments on an open d shell can be several times too narrow.", "r²SCAN+rVV10 can choose the wrong magnetic order, or give one to a crystal that really has none."], "caution": "Some of these results are doubtful; see the notes after them.", "structure": {"cell": {"a": 10.207, "c": 7.835}, "sites": [["K", "6c", 0.1472, 0.8528, 0], ["K", "6c", 0.4732, 0.5268, 0.3186], ["Mn", "2b", "1/3", "2/3", 0.7016], ["Se", "2b", "1/3", "2/3", 0.0299], ["Se", "6c", 0.1948, 0.8052, 0.601]], "relaxed_in": "r²SCAN+rVV10", "starting_structure": "a measured one from the Crystallography Open Database"}, "values": {"spontaneous_polarisation_μC_per_cm2": null, "switching_barrier_upper_bound_meV_per_atom": 60.5, "polar_well_depth_upper_bound_meV_per_atom": 60.5, "ideal_switching_field_upper_bound_MV_per_cm": null, "polarisation_by_this_route_μC_per_cm2": 2.0, "its_components_along_the_axes_μC_per_cm2": {"c": -2.0}, "quanta_between_branches_μC_per_cm2": {"c": 17.8}, "shifts_along_the_polarisation_Å": {"K1": 0.65, "K2": 0.11, "Mn": -0.93, "Se1": 0.42, "Se2": -0.14}, "reference_band_gap_eV": 1.69, "reference_energy_above_the_crystal_meV_per_atom": 60.5, "reference_structure": {"space_group": "P6_3/mmc", "cell": {"a": 10.498, "c": 7.112}, "sites": [["K", "6g", 0.5, 0, 0], ["K", "6h", 0.8463, 0.6926, 0.25], ["Mn", "2c", "1/3", "2/3", 0.25], ["Se", "2d", "1/3", "2/3", 0.75], ["Se", "6h", 0.1941, 0.3882, 0.25]]}}, "ground_state": {"method": "r²SCAN+rVV10", "program": "dft", "energy_above_hull_meV_per_atom": 0, "magnetic_order": "antiferromagnetic"}, "notes_on_the_results": {"notes": ["The polarisation is given as this route's and not as the crystal's, since the route carries so little charge for its barrier that a field is unlikely to drive it.", "No switching field is given, since the polarisation, as interpolated over 4 even steps, grows only slowly along part of the path, or falls there.", "The path has a gap at every point that was calculated.", "The search went on to far references, which take a large shear, or a shift of over 1.2 Å for some atom or 0.56 Å as a root mean square. Their paths' values are printed only for comparison, since a real crystal may well not switch by so long a route.", "A far one, in space group Cmce, lies 184 meV per atom above the crystal. Its unrelaxed path's barrier is 184 meV per atom, and it carries 28.6 μC/cm².", "The remaining notes are on the crystal's structure and ground state.", "The spins lie 7.1 Å or more apart and hardly couple, so they would be paramagnetic at all but the lowest temperatures."]}, "run_times": {"this_property": ["r²SCAN+rVV10 relaxation, 6 runs (22 atoms, spin-polarised): from 13 s (16 k-points, 2 steps) to 96 s (16 k-points, 15 steps) on 16 vCPUs (AMD EPYC), summing to 3.9 min.", "r²SCAN+rVV10 single point, 3 runs (22 atoms, spin-polarised): from 31 s (96 k-points) to 48 s (60 k-points) on 16 vCPUs (AMD EPYC), summing to 1.9 min.", "r²SCAN+rVV10 single point with band energies, 4 runs (22 atoms, spin-polarised): from 34 s (54 k-points, bands at 5 k-points) to 51 s (54 k-points, bands at 39 k-points) on 16 vCPUs (AMD EPYC), summing to 2.9 min.", "r²SCAN+rVV10 single point with Berry-phase polarisation, 17 runs (22 atoms, 36 k-points, spin-polarised): 23 to 39 s each on 16 vCPUs (AMD EPYC), summing to 8.7 min.", "The learned potential PET-OMat, screening of polarisation-switching paths (22 atoms, 6 paths): 23 s on 4 vCPUs (Intel Xeon).", "Together these used 4.7 vCPU-hours."]}}